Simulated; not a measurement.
{"material": "amorphous SiO₂/largely crystalline HfO₂ with an oxide layer of 50% Ba and 50% Tl, at 10.9×10¹⁴ cations/cm²", "family": "thinner and thicker dipole layers between amorphous silica and largely crystalline hafnia", "design": {"dopant": "Tl", "codopant": "Ba", "share": 50, "cations": 12}, "added_cations_1e14_per_cm2": {"Ba": 5.44, "Tl": 5.44}, "method": "Learned potentials made this structure. NEP89 quenched the two films, and PET-MAD relaxed them, and then, with every mass set to 25 u, melted the middle of the stack at 5000 K, held it at 3200 K for 4.5 ps, cooled it to 1400 K in 9 ps and then to 100 K, and relaxed it. r²SCAN at 500 eV (PAW, Γ point, dipole correction) then relaxed it for up to 12 steps, towards 0.12 eV/Å. Atoms tagged 0 stayed where the potentials put them, and those tagged 2 moved as one body. The undoped stacks' and crystalline oxides' values were calculated beforehand in the DFT code, with the same PAW files. A threshold shift is the vacuum step of a blank, which is the same stack with a layer of HfO₂, less this stack's. The blank's layer has as many cations as this one. What HSE06 adds to the blank is taken from a blank with eight. No cell was tested for whether bonds still join the silica to the hafnia.", "check_against_measurements": "At this dose the method failed its check. With La, Al and Y, mean shifts from the blank were 0.37 V off, where predicting no shift gives 0.29, though the three came out in the measured order. From the stack with no layer, which wasn't the check's zero, they were 0.20 V off. The measured values were interpolated or scaled from other doses, and the other elements and quantities are unchecked at this one. No measured shift was compared for Ba. No measured shift was compared for Tl.", "limits": "There is no silicon channel, gate metal or fixed charge, and the layer was put at the interface by hand. The potentials have no explicit long-range electrostatics. PET-MAD's energies favour large dipoles more than r²SCAN's do, so it probably exaggerates differences between layers. The slab's free faces can set its gap. The melt's height is fixed by an assumed volume for each oxide, which the added thickness mostly repeats.", "note": "This is one small glass. Its step scatters from glass to glass by 0.6 to 1.2 V, depending on the layer, so only the mean of many is a prediction. A state's shares are as the DFT code divides it among the atoms, and another division would give other shares.", "zero_of_the_shifts": "The blank only adds HfO₂ to HfO₂, which should shift nothing, yet its vacuum step lies 0.41 ± 0.05 V from that of the stack with no layer, for an unknown cause. So the zero of these shifts is unsure by about that much, and those from the blank were mostly more negative than the measured ones.", "threshold_shift_of_all_cells_V": {"mean": -1.543, "standard_error": 0.081, "cells": 124, "mean_from_the_stack_with_no_layer": -1.138}, "r2SCAN": {"vacuum_step_hafnia_less_silica_eV": 1.276, "slab_gap_eV": 2.582, "highest_filled_state_shares": {"O": 0.62, "Si": 0.0, "Hf": 0.01, "Ba": 0.02, "Tl": 0.34}, "lowest_empty_state_shares": {"O": 0.59, "Si": 0.38, "Hf": 0.0, "Ba": 0.0, "Tl": 0.03}, "threshold_shift_V": -1.976, "largest_force_left_eV_per_angstrom": 0.07, "dopants": {"Ba": {"effective_coordination_number": 5.69, "oxygen_bond_angstrom": 2.696, "share_of_its_oxygens_on_Si": 0.25, "share_of_its_oxygens_on_Hf": 0.79}, "Tl": {"effective_coordination_number": 3.29, "oxygen_bond_angstrom": 2.591, "share_of_its_oxygens_on_Si": 0.67, "share_of_its_oxygens_on_Hf": 0.33}}, "Si_O_Si_bridges": 44, "oxygens_on_one_Si": 8, "O_O_bonds": 0}, "structure_from_the_learned_potentials": {"cell_angstrom": [10.5, 10.5, 31.0], "elements": "O O O O O O Si Si O Si Si O Si Si O O O Si O O O O O Si O Si O O O O O O Si O O Si Si Si O Si O O O O Si O O O Si O O Si Si Si O Si O O O Si O Si O O O Si O O O Si O O O Hf O Hf O O Hf O O O O O Hf Hf O O O O O O Hf O Hf O O O O Hf O O O O O O Hf Hf Hf Hf O O Hf O O O Hf Hf O O O Hf O O O Hf Hf Hf O Hf O O O Hf Hf O O Hf O O O O O Hf Ba Ba Ba O O Ba O O O O Tl O Ba Tl O Tl Tl O Tl Ba Tl", "tags": "010010110101110000001111100001100101110110010101000011100010001111111111211221122212122212112112111122211112121122222122212122222121121112112111111111111111111111111", "positions_angstrom": [[6.141, 8.973, 7.412], [7.928, 3.214, 10.844], [9.391, 1.949, 9.172], [10.166, 5.298, 6.366], [1.054, 7.864, 10.011], [6.963, 2.756, 8.524], [8.342, 3.193, 9.295], [8.64, 0.498, 12.82], [1.742, 6.793, 5.594], [4.483, 8.609, 10.523], [8.683, 5.002, 6.972], [9.832, 0.029, 13.8], [3.464, 4.688, 17.154], [0.931, 10.373, 13.415], [5.403, 3.307, 6.567], [3.148, 7.397, 7.771], [1.824, 9.548, 8.095], [3.17, 6.574, 6.366], [3.683, 3.306, 8.544], [4.172, 9.455, 9.161], [3.177, 8.611, 11.488], [4.684, 3.752, 16.551], [9.697, 5.724, 11.097], [3.058, 3.866, 9.979], [4.752, 7.079, 10.211], [0.199, 6.823, 6.116], [8.494, 9.266, 6.688], [4.538, 7.1, 5.638], [6.724, 8.22, 5.117], [1.181, 1.18, 12.445], [0.794, 3.873, 12.194], [7.877, 6.436, 6.751], [0.592, 8.653, 8.682], [1.733, 4.848, 9.997], [10.077, 9.801, 9.165], [9.05, 0.413, 9.641], [1.657, 8.022, 11.504], [6.663, 8.577, 12.532], [7.638, 0.006, 8.926], [8.15, 5.964, 11.654], [5.693, 7.936, 13.584], [3.407, 5.007, 6.618], [8.854, 4.558, 8.545], [1.546, 6.48, 12.069], [5.357, 8.448, 6.055], [7.886, 7.514, 12.091], [4.016, 9.436, 6.397], [2.886, 2.913, 13.552], [8.147, 7.855, 5.906], [7.968, 3.675, 6.286], [6.979, 1.038, 6.579], [7.304, 10.127, 7.4], [1.902, 2.623, 12.35], [5.424, 5.662, 10.019], [8.928, 0.355, 11.235], [4.506, 4.257, 7.533], [0.11, 7.644, 7.518], [5.345, 5.358, 8.447], [7.365, 9.999, 13.082], [3.329, 9.028, 7.845], [9.567, 7.525, 5.138], [6.842, 2.643, 6.914], [5.966, 2.965, 12.727], [8.61, 0.348, 20.02], [5.82, 9.185, 11.225], [7.499, 3.266, 12.436], [4.366, 4.597, 10.694], [1.944, 10.236, 14.623], [6.941, 5.658, 10.566], [0.765, 5.242, 11.306], [0.872, 9.02, 12.467], [2.694, 2.584, 10.886], [10.349, 3.618, 25.881], [4.971, 9.943, 17.917], [0.059, 7.765, 21.536], [10.347, 10.309, 24.356], [5.098, 9.191, 24.069], [3.007, 7.795, 20.981], [4.971, 2.536, 18.275], [5.097, 6.469, 23.87], [5.098, 3.939, 24.06], [6.845, 3.62, 25.879], [5.105, 9.476, 15.989], [8.597, 9.194, 24.063], [5.07, 1.086, 21.689], [6.847, 5.058, 24.35], [10.35, 6.425, 25.821], [10.345, 1.176, 25.833], [3.693, 1.056, 17.578], [1.596, 9.189, 24.064], [10.439, 5.289, 22.208], [5.054, 8.244, 19.17], [1.596, 7.717, 25.453], [3.43, 10.378, 22.218], [3.252, 7.415, 19.016], [8.598, 3.944, 24.067], [6.156, 1.408, 17.017], [8.817, 2.965, 20.939], [6.99, 5.395, 22.182], [9.938, 9.257, 20.314], [5.105, 1.218, 23.872], [8.597, 6.471, 23.867], [3.344, 8.865, 25.883], [6.762, 10.398, 22.243], [1.924, 5.699, 19.858], [3.501, 2.313, 21.658], [7.798, 1.095, 18.26], [1.597, 2.47, 25.458], [8.387, 1.278, 21.798], [5.097, 7.718, 25.456], [3.136, 5.12, 22.18], [1.229, 10.31, 20.089], [10.349, 5.056, 24.35], [3.348, 6.422, 25.825], [1.602, 6.466, 23.867], [10.346, 8.866, 25.88], [3.347, 10.303, 24.355], [1.711, 1.012, 21.597], [6.846, 6.426, 25.824], [6.848, 8.867, 25.882], [8.598, 1.224, 23.872], [3.005, 3.933, 20.533], [1.599, 3.937, 24.063], [8.142, 8.085, 20.82], [3.348, 3.616, 25.88], [3.348, 5.055, 24.35], [8.596, 7.721, 25.452], [5.099, 2.472, 25.454], [3.35, 1.174, 25.824], [7.024, 3.952, 20.661], [1.593, 1.217, 23.875], [4.102, 6.039, 17.806], [9.407, 1.676, 17.39], [6.848, 10.309, 24.357], [8.806, 6.427, 21.72], [10.256, 0.266, 22.193], [5.008, 3.905, 19.982], [8.598, 2.471, 25.458], [7.054, 9.716, 17.949], [1.362, 2.687, 20.547], [6.852, 1.176, 25.832], [7.067, 2.987, 18.783], [5.314, 0.874, 19.659], [1.657, 6.535, 21.736], [1.18, 0.229, 17.477], [3.429, 7.884, 15.144], [7.565, 7.214, 18.409], [2.366, 5.169, 16.079], [2.956, 8.8, 17.678], [4.529, 1.367, 14.967], [2.975, 3.657, 18.367], [7.949, 4.819, 12.827], [6.58, 2.43, 21.909], [10.01, 8.578, 18.5], [0.524, 3.946, 15.283], [8.358, 5.428, 20.019], [10.245, 3.969, 18.983], [7.374, 8.944, 15.569], [9.296, 5.5, 16.95], [5.343, 1.472, 10.602], [4.531, 4.787, 13.611], [8.36, 2.068, 13.154], [0.047, 7.3, 16.398], [5.501, 7.931, 21.736], [7.739, 3.951, 16.044]]}, "structure_after_r2SCAN": {"cell_angstrom": [10.5, 10.5, 31.0], "elements": "O O O O O O Si Si O Si Si O Si Si O O O Si O O O O O Si O Si O O O O O O Si O O Si Si Si O Si O O O O Si O O O Si O O Si Si Si O Si O O O Si O Si O O O Si O O O Si O O O Hf O Hf O O Hf O O O O O Hf Hf O O O O O O Hf O Hf O O O O Hf O O O O O O Hf Hf Hf Hf O O Hf O O O Hf Hf O O O Hf O O O Hf Hf Hf O Hf O O O Hf Hf O O Hf O O O O O Hf Ba Ba Ba O O Ba O O O O Tl O Ba Tl O Tl Tl O Tl Ba Tl", "tags": "010010110101110000001111100001100101110110010101000011100010001111111111211221122212122212112112111122211112121122222122212122222121121112112111111111111111111111111", "positions_angstrom": [[6.141, 8.973, 7.412], [7.933, 3.231, 10.85], [9.391, 1.949, 9.172], [10.166, 5.298, 6.366], [1.064, 7.876, 10.007], [6.963, 2.756, 8.524], [8.339, 3.191, 9.307], [8.649, 0.518, 12.826], [1.742, 6.793, 5.594], [4.497, 8.615, 10.531], [8.683, 5.002, 6.972], [9.847, 0.049, 13.796], [3.39, 4.79, 17.16], [0.947, 10.395, 13.419], [5.403, 3.307, 6.567], [3.148, 7.397, 7.771], [1.824, 9.548, 8.095], [3.17, 6.574, 6.366], [3.683, 3.306, 8.544], [4.172, 9.455, 9.161], [3.183, 8.607, 11.48], [4.658, 3.896, 16.582], [9.692, 5.755, 11.079], [3.046, 3.879, 9.973], [4.772, 7.095, 10.184], [0.199, 6.823, 6.116], [8.494, 9.266, 6.688], [4.538, 7.1, 5.638], [6.724, 8.22, 5.117], [1.185, 1.197, 12.436], [0.78, 3.882, 12.168], [7.877, 6.436, 6.751], [0.592, 8.653, 8.682], [1.724, 4.866, 9.976], [10.077, 9.801, 9.165], [9.05, 0.415, 9.651], [1.66, 8.03, 11.512], [6.66, 8.604, 12.572], [7.638, 0.006, 8.926], [8.15, 5.992, 11.659], [5.675, 7.986, 13.618], [3.407, 5.007, 6.618], [8.854, 4.558, 8.545], [1.54, 6.486, 12.056], [5.357, 8.448, 6.055], [7.871, 7.536, 12.099], [4.016, 9.436, 6.397], [2.909, 2.94, 13.517], [8.147, 7.855, 5.906], [7.968, 3.675, 6.286], [6.979, 1.038, 6.579], [7.304, 10.127, 7.4], [1.894, 2.645, 12.35], [5.422, 5.666, 10.027], [8.935, 0.364, 11.238], [4.506, 4.257, 7.533], [0.11, 7.644, 7.518], [5.345, 5.358, 8.447], [7.366, 10.035, 13.08], [3.329, 9.028, 7.845], [9.567, 7.525, 5.138], [6.842, 2.643, 6.914], [5.98, 3.03, 12.731], [8.646, 0.533, 20.099], [5.821, 9.195, 11.243], [7.52, 3.302, 12.452], [4.352, 4.61, 10.685], [1.975, 10.269, 14.615], [6.94, 5.669, 10.568], [0.756, 5.254, 11.293], [0.882, 9.043, 12.462], [2.673, 2.598, 10.871], [10.396, 3.823, 25.969], [5.011, 10.104, 18.023], [0.114, 7.972, 21.638], [10.394, 10.513, 24.444], [5.145, 9.395, 24.156], [3.066, 7.988, 21.055], [4.985, 2.706, 18.352], [5.144, 6.673, 23.957], [5.145, 4.143, 24.147], [6.893, 3.824, 25.966], [5.128, 9.619, 16.08], [8.644, 9.398, 24.151], [5.112, 1.278, 21.787], [6.894, 5.262, 24.437], [10.397, 6.629, 25.909], [10.392, 1.38, 25.92], [3.718, 1.215, 17.63], [1.644, 9.393, 24.152], [10.496, 5.486, 22.273], [5.155, 8.32, 19.199], [1.644, 7.921, 25.54], [3.475, 10.576, 22.295], [3.32, 7.565, 19.108], [8.646, 4.148, 24.155], [6.177, 1.578, 17.101], [8.843, 3.146, 20.994], [7.042, 5.586, 22.251], [9.989, 9.459, 20.434], [5.152, 1.422, 23.96], [8.645, 6.675, 23.954], [3.392, 9.069, 25.971], [6.809, 10.599, 22.318], [1.981, 5.896, 19.939], [3.565, 2.519, 21.745], [7.837, 1.284, 18.355], [1.645, 2.674, 25.545], [8.422, 1.471, 21.89], [5.144, 7.922, 25.543], [3.187, 5.323, 22.262], [1.26, 10.538, 20.178], [10.397, 5.26, 24.437], [3.395, 6.626, 25.913], [1.649, 6.67, 23.955], [10.393, 9.07, 25.968], [3.394, 10.507, 24.442], [1.762, 1.218, 21.702], [6.894, 6.63, 25.912], [6.895, 9.071, 25.969], [8.646, 1.428, 23.96], [3.058, 4.131, 20.644], [1.646, 4.141, 24.151], [8.202, 8.278, 20.904], [3.396, 3.82, 25.968], [3.396, 5.259, 24.438], [8.644, 7.925, 25.539], [5.146, 2.676, 25.542], [3.397, 1.378, 25.912], [7.069, 4.152, 20.738], [1.641, 1.421, 23.962], [3.927, 6.25, 17.66], [9.421, 1.871, 17.444], [6.895, 10.513, 24.444], [8.867, 6.621, 21.816], [10.294, 0.455, 22.27], [5.047, 4.112, 20.029], [8.645, 2.675, 25.546], [7.1, 9.905, 18.015], [1.411, 2.901, 20.672], [6.899, 1.381, 25.92], [7.093, 3.183, 18.824], [5.334, 1.04, 19.722], [1.707, 6.74, 21.833], [1.197, 0.365, 17.605], [3.479, 7.965, 15.324], [7.692, 7.423, 18.508], [2.259, 5.098, 16.057], [3.005, 9.006, 17.847], [4.488, 1.456, 15.088], [2.992, 3.823, 18.446], [7.979, 4.848, 12.826], [6.614, 2.63, 21.962], [10.08, 8.749, 18.618], [0.35, 3.916, 15.362], [8.416, 5.624, 20.099], [10.311, 4.154, 19.11], [7.408, 9.107, 15.667], [9.366, 5.606, 16.994], [5.283, 1.531, 10.832], [4.475, 4.84, 13.762], [8.37, 2.088, 13.149], [0.148, 7.369, 16.516], [5.57, 8.141, 21.835], [7.694, 4.061, 16.209]]}, "run_times": ["melt and quench of 2 cells with the learned potential PET-MAD, 64 runs (165 atoms): 3,746 to 5,618 s each on 4 vCPUs (AMD EPYC).", "r²SCAN relaxation, 124 runs (165 atoms): 135 to 843 s each on 16 vCPUs (AMD EPYC, Intel Xeon).", "HSE06 single point, 4 runs (165 atoms): 507 to 550 s each on 16 vCPUs (AMD EPYC)."]}